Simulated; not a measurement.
{"formula": "TaIr2Zn", "space_group": "Pmmm", "property": "optical response and colour of a metal", "method": {"name": "r²SCAN", "program": "dft", "known_error": "In our tests on 21 metals, its reflectance near 633 nm missed the measured one by 4 percentage points in the median, but by 19 to 28 in copper, TiN and AuAl₂, and in an earlier test by 38 in VN."}, "notes": ["The spectrum is that of independent particles, without local fields or spin–orbit coupling. The free electrons' damping isn't calculated, but taken as 0.1 eV. The transitions between bands are smeared by 0.1 eV, and their lifetimes, which would smooth peaks and dips, are left out.", "A reflectance is a flat surface's at normal incidence, and the colour is that of its mirror reflection in daylight. They and ε are means over polarisations. The film is free-standing and has that mean ε, and the sunlight is AM1.5G. The sphere is far smaller than the wavelength, and a value for a range is a mean over photon energy. The dip is the lowest clear local minimum from 390 to 750 nm, and its place is only rough.", "The lowest plasmon is taken as the first energy at which ε₁ rises through zero with an ε₂ under 2, or under 5 if that zero is sharp. The strongest peak of energy loss can lie far higher. Over 8 eV ε₁ often grazes zero, so the plasmon can be many eV wide, and another zero could have counted. Its energy hasn't been tested against measurement."], "caution": "The crystal's structure or ground state is in some doubt; see the notes after the results.", "values": {"unscreened_plasma_energy_of_free_electrons_eV": 6.09, "least_unscreened_plasma_energy_over_polarisations_eV": 3.13, "polarisation_of_plasmon_and_onset": "along a", "lowest_plasmon_eV": 14.72, "interband_onset_eV": null, "reflectance_percent": {"450 nm": 50, "550 nm": 51, "633 nm": 53, "650 nm": 53}, "permittivity_at_633_nm": {"ε1": 9.5, "ε2": 22}, "dip_in_reflectance": {"wavelength_nm": 480, "reflectance_percent": 50}, "interband_ε2": {"0.5 eV": 18, "0.75 eV": 7.5, "1 eV": 12, "1.25 eV": 15, "1.5 eV": 18, "2 eV": 21, "3 eV": 23, "5 eV": 12}, "colour_CIELAB": {"L*": 77, "a*": 1, "b*": 1, "C*": 2}, "sunlight_absorbed_by_an_opaque_piece_percent": 43, "daylight_through_a_10_nm_film_percent": 20, "width_of_hyperbolic_range_eV": 0.39, "absorption_of_a_small_sphere_in_water_um2_per_um3": {"400 to 700 nm": 10, "700 to 1350 nm": 5.0}, "mean_interband_ε2_from_800_to_2500_nm": 13}, "structure": {"cell": {"a": 2.911, "b": 3.531, "c": 5.771}, "sites": [["Ta", "1a", 0, 0, 0], ["Ir", "2t", 0.5, 0.5, 0.2573], ["Zn", "1c", 0, 0, 0.5]], "relaxed_in": "r²SCAN", "starting_structure": "a calculated one from the Alexandria database"}, "ground_state": {"method": "r²SCAN", "program": "dft", "energy_above_hull_meV_per_atom": 59, "magnetic_order": "none"}, "notes_on_the_results": {"notes": ["The free electrons' plasma energy is 6.09 eV (7.3 along a, 6.9 along b and 3.1 along c). The plasmon is given for light polarised along a, where the crystal conducts best. That polarisation's ε₁ first rises through zero at 1.62 eV, but with an ε₂ of 17 that is too damped to count as a plasmon. The lowest zero that is sharp, or has little loss, is the plasmon at 14.72 eV.", "Up to 8 eV, the mean ε₂ of the transitions between bands has a local peak of 23 at 3.1 eV. For light polarised along a, the ε₂ of the transitions between bands is already over 1 at 0.3 eV, the lowest energy that is looked at, so no onset is given. A clear window, in which it stays under 1 just above the plasmon, is looked for only where the plasmon lies under 5 eV.", "At 633 nm, by axis, ε is 1.9 + 18i along a, −0.30 + 19i along b and 27 + 28i along c. Depending on the polarisation, it reflects 50% along a, 53% along b and 56% along c, a contrast of 6 points.", "The absorption of a small sphere of it in water has no strong, clear peak between 0.5 and 5 eV, but rises to 40 μm² per μm³ by 5 eV. The sphere's plasmon needs ε₁ near −3.5 and a small ε₂.", "From 0.70 eV to 1.09 eV the crystal is hyperbolic: ε₁ is negative for one polarisation and positive for another, and in both larger in size than ε₂. The loss matters least at 0.84 eV, where ε is −49 + 14i along a, −48 + 18i along b and 20 + 9.9i along c. Its lower end is set by the positive ε₁, and just beyond it ε is 9.7 + 9.7i along c. Its upper end is set by the negative ε₁, and just beyond it ε is −16 + 17i along a.", "The remaining notes are on the crystal's structure and ground state.", "The crystal lies 59 meV per atom above another structure of this formula, one from Alexandria in space group I4/mmm."]}, "run_times": {"this_property": ["r²SCAN single point with independent-particle optics (4 atoms, 990 k-points, 495-point k-mesh for the optics, 66 bands, k·p interpolation between the k-points): 96 s on 4 vCPUs (Intel Xeon)."]}}